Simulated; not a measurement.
{"formula": "Cs2CuAmBr6", "space_group": "Fm-3m", "property": "Bader charges", "method": {"name": "r²SCAN+rVV10, with Bader's analysis of the density", "program": "our DFT code", "known_error": "In our tests on over 100 crystals, our DFT code's and VASP's mean charges of an element differed by 0.01 e in the median, and by about 0.3 e at most, in perchlorates, where our DFT code's match a calculation with all the electrons."}, "notes": ["A Bader charge is not an oxidation state: in a salt it's usually smaller, and in an alloy it also counts how the atoms share the space.", "Our own script averages the atoms' charges, and gives any maximum of the density on a bond between two like atoms of a non-metal or metalloid to those atoms.", "Electrons between the atoms, as in an electride, count as an atom's unless the density has a maximum there.", "The values leave out spin–orbit coupling.", "The remaining notes are on the crystal's structure and ground state.", "Nearly all the compounds of Am from which the hull is built are copies of like elements' compounds, so a missing competing phase is likelier than usual.", "r²SCAN binds monovalent Cu in halides too weakly against divalent Cu and the metal, by 0.3 to 0.5 eV for each Cu atom in our tests against measurement. So it makes the real CuCl, CuBr and CuI unstable, and halides with less Cu too stable.", "A partly filled 5f shell has several states in r²SCAN, and a calculation can end in one that is up to 0.1 eV per atom above the lowest, with another gap and another ranking of the magnetic orders. In our tests against measurement, r²SCAN bound trivalent americium too weakly, by about 0.8 eV for each Am atom, and tetravalent by 0.4. So it can make americium divalent where it really isn't.", "The ground state's moments on americium are the spins alone, without the orbital moments that spin–orbit coupling brings. In trivalent americium, the usual kind, the orbital moment cancels the spin, so americium may really have no moment.", "r²SCAN puts the filled 5f levels of americium too high and the empty ones too low, which can close a gap, and then makes its magnetic order unreliable.", "Without a U, r²SCAN+rVV10 can turn an insulating oxide or halide with moments into a metal.", "r²SCAN+rVV10 can give a metal moments that are too large, or that the real one lacks, and can choose the wrong order."], "caution": "The crystal's structure or ground state is in some doubt; see the notes after the results.", "values": {"mean_charges_e": {"Cs": 0.86, "Cu": 0.72, "Am": 1.74, "Br": -0.7}, "mean_basin_volumes_Å3": {"Cs": 38.7, "Cu": 12.4, "Am": 20.9, "Br": 36.6}}, "structure": {"cell": {"a": 10.976}, "sites": [["Cs", "8c", 0.25, 0.25, 0.25], ["Cu", "4a", 0, 0, 0], ["Am", "4b", 0.5, 0.5, 0.5], ["Br", "24e", 0.2392, 0, 0]], "relaxed_in": "r²SCAN+rVV10", "starting_structure": "a guess, made by putting other elements into another crystal's structure, with its cell estimated from like compounds, by learned potentials and a fit to DFT's volumes"}, "ground_state": {"method": "r²SCAN+rVV10", "program": "our DFT code", "energy_above_hull_meV_per_atom": 16, "magnetic_order": "ferromagnetic"}, "notes_on_the_results": {"notes": ["The remaining notes are on the crystal's structure and ground state.", "A distortion to a lower symmetry strains the crystal by up to 0.7% and shifts atoms by up to 0.02 Å, which is averaged out in the structure that is given."]}, "run_times": {"this_property": ["Our DFT code, r²SCAN+rVV10 single point with Bader charges (10 atoms, 7×7×7 k-mesh, spin-polarised): 23 s on 16 vCPUs (AMD EPYC)."]}}